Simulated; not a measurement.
{"formula": "SrMo2O4(AsO4)2", "space_group": "P2_1/c", "property": "orbital make-up of the electronic states", "method": {"name": "r²SCAN, with Löwdin's projections of the states", "program": "our DFT code", "known_error": "In our tests on 61 crystals, our DFT code and VASP agreed within 0.05 eV on a centre and 1 point on a share nine times in ten, but another choice of orbitals often changes a share by 10 to 60% of itself, and typically moves a centre by 0.1 eV, or by 0.3 for an early metal's d and 0.7 for a metal's p."}, "notes": ["Our DFT code projects the states on free atoms' orbitals, made orthogonal by Löwdin's method, and our own script averages over energy, so counts and shares are approximate.", "A shell's centre is the mean energy of the middle 80% of its filled states, over all its element's atoms, and its marks are the means around their 10% and 90% points. Its count includes its share of the bonds, so a formally empty shell has one too.", "What a shell has below the lowest energy that is counted, as in the 2s bands of N, O and F, is left out, so its count can be short.", "Energies are from the valence-band top, and states are counted down to −12 eV, or −17 for As 4s. A shell may have gaps between its marks, so its centre is a mean and needn't be a level. Weight in a distant band can pull a mark far out, and the centre too.", "The shares of the highest filled and the lowest empty state are means over any states that are degenerate with them. Those within 0.3 eV can differ, since a flatter band nearby can outweigh that state.", "The rest of the states lies in shells that aren't named, such as most elements' outer s, or in no orbital, as between the atoms. Most metals' empty p shells aren't projected on, so their neighbours' counts and shares take in part of that weight.", "The empty d shell of Sr is projected on for the shares, and not for the counts.", "The d shell of Sr is wide enough to take in part of the neighbours' states, so its weight in the filled states can be too high.", "The remaining notes are on the crystal's structure and ground state.", "In a wide-gap oxide of Ti, V, Nb, Ta, Mo or W, the gap in r²SCAN is typically 0 to 15% below the measured edge of absorption, by our tests."], "structure": {"cell": {"a": 6.581, "b": 6.876, "c": 10.543, "beta": 91.63}, "sites": [["Sr", "2a", 0, 0, 0], ["Mo", "4e", 0.2517, 0.0454, 0.6647], ["As", "4e", 0.2428, 0.041, 0.3454], ["O", "4e", 0.0477, 0.6198, 0.8405], ["O", "4e", 0.2125, 0.6787, 0.0963], ["O", "4e", 0.2243, 0.185, 0.4728], ["O", "4e", 0.2432, 0.1474, 0.2016], ["O", "4e", 0.2575, 0.5102, 0.3222], ["O", "4e", 0.4615, 0.5899, 0.8603]], "relaxed_in": "r²SCAN", "starting_structure": "a calculated one from the Materials Project"}, "values": {"filled_shells": {"Mo 4d": {"electrons_per_atom": 3.4, "centre_eV": -3.88, "lower_mark_eV": -5.7, "upper_mark_eV": -2.2}, "As 4s": {"electrons_per_atom": 0.5, "centre_eV": -8.44, "lower_mark_eV": -8.8, "upper_mark_eV": -6.4}, "As 4p": {"electrons_per_atom": 1.1, "centre_eV": -4.65, "lower_mark_eV": -5.7, "upper_mark_eV": -2.1}, "O 2p": {"electrons_per_atom": 4.8, "centre_eV": -2.22, "lower_mark_eV": -5.3, "upper_mark_eV": -0.4}}, "shares_within_0.3_eV_of_the_valence_band_top_percent": {"O 2p": 98, "the rest": 1}, "shares_within_0.3_eV_of_the_conduction_band_bottom_percent": {"Mo 4d": 58, "O 2p": 29, "As 4s": 4, "As 4p": 1, "Sr 4d": 1, "the rest": 7}, "shares_of_the_highest_filled_state_percent": {"O 2p": 98, "the rest": 1}, "shares_of_the_lowest_empty_state_percent": {"Mo 4d": 55, "O 2p": 28, "As 4s": 6, "Sr 4d": 2, "As 4p": 1, "the rest": 9}}, "ground_state": {"method": "r²SCAN", "program": "our DFT code", "energy_above_hull_meV_per_atom": 23, "magnetic_order": "none"}, "run_times": {"this_property": ["Our DFT code, r²SCAN single point with density of states, 2 runs (34 atoms, 48 k-points, 432-point k-mesh for the density of states): 73 s each on 16 vCPUs (AMD EPYC).", "Of these, the runs added for the analysis of the shells (methods run: r²SCAN) used 19 vCPU-minutes.", "Of these, the runs added for the analysis of the band edges (methods run: r²SCAN) used 19 vCPU-minutes.", "A calculation may also rest on runs that weren't added for it."]}}